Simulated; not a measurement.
{"molecule": "GaH2Me", "what": "The cross section and rate for the ionisation of dihydrido(methyl)gallium by electrons, with its polarisability, in the gas", "formula": "CH5Ga", "ligands": {"Me": "methyl"}, "about": "Each species is calculated as one molecule in vacuum, in its lowest form found. Molecules are chosen to fill series, and some have never been made.", "series": ["The ions of MH2Me, in the gas", "The ions of GaMeX2, in the gas", "The ions of GaH2X, in the gas", "The ions of GaHₙMe, in the gas", "The ions of GaH₃₋ₙMeₙ, in the gas"], "method": {"structure": "The lowest form found of the neutral, a singlet, from starts that the learned potential OrbMol-v2 proposed. It was relaxed in ωB97X-D3(BJ), in PySCF.", "cross_section": "The binary-encounter-Bethe (BEB) model of Kim and Rudd (Phys. Rev. A 50, 3954), a formula with no fitted constant, on the binding and kinetic energies of Hartree–Fock orbitals from PySCF 2.15.1. Those are in def2-TZVP. The level with the largest share (100%) of the orbital that ωB97X-D3(BJ)'s ion lacks is moved to ωB97M-V's vertical ionisation energy, as is any that lies above that, and the others keep Hartree–Fock's energies, which are often too deep. The rates depend strongly on those levels, so they're rougher than the peak. It's the total over all the ions that a collision gives, but leaves out excitation followed by autoionisation. Orbitals of like energies are listed together. Atoms beyond Ne have that basis uncontracted, and SBKJC core potentials, after Huo and Kim (Chem. Phys. Lett. 319, 576). Ionisation from those cores is left out.", "on_G₀W₀'s_levels": "The same sum, on ωB97X-D3(BJ)'s orbitals in that basis, with their binding energies from PySCF's G₀W₀ (density-fitted, by analytic continuation), and with no level moved. Each estimates a band of the photoelectron spectrum, without spin–orbit coupling, though beyond about 20 eV a real band often breaks up into satellites. Levels that DFT puts deeper than 40 eV only keep DFT's energies, and are marked so. A level's make-up is Löwdin's, in the free atoms' orbitals.", "dipole_and_polarisability": "ωB97M-V without its VV10 term, in PySCF, with all electrons in x2c-TZVPPall and diffuse functions. The polarisability is the electronic part alone, from the dipole in small static fields."}, "checks_against_measurements": ["On 13 measured peak cross sections of main-group molecules (etchants, CO2 and halides of Si, Ga, Ge and Sn), BEB on Hartree–Fock's levels is off by a mean of 1.54 Å² (20.6%), and it misses the limits that were set beforehand (20% in values, 50% in their differences, and 85% of those with the right sign). Its mean signed error is -9.8%, and its largest is 3.71 Å². Its differences between related molecules are 38% off, and 10 of the 11 that are clearly not zero have the right sign. On those 13, BEB on G₀W₀'s levels is off by 22.7%, and misses the limits too. On 7 more (alcohols, oxides of nitrogen and C2H2), which are too few to judge, the two are off by 12.5% and 20.6%, or 16.1% and 19.5% with a rough value for SiMe4.", "The rates, and the cross sections away from the peak, aren't checked.", "On 240 measured photoelectron bands up to 20 eV, of 50 small closed-shell molecules with no metal (matched in order), G₀W₀ is off by a mean of 0.24 eV (1.6%) and at most 1.0 eV, which passes the limit of 3% that was set beforehand. On 58 measured first bands of closed shells, many with heavy atoms, G₀W₀ is off by a mean of 0.15 eV (1.3%) and at most 0.5 eV, which passes the limit of 3% that was set beforehand. Radicals' aren't checked.", "On 16 measured polarisabilities (of hydrides, halides, three metallocenes and OsO4), ωB97M-V is off by a mean of 0.31 Å³ (3.6%), which passes the limit of 6% that was set beforehand, as do its trends. It had no case like this one, so this counts as unchecked."], "vertical_ionisation_energy_eV": {"ωB97M-V": 10.4, "PBE0-D3(BJ)": 10.25, "r²SCAN-D4": 10.16, "B2GP-PLYP-D3(BJ)": 10.38, "CCSD(T)": 10.46}, "Hartree–Fock_orbitals_[binding_eV,kinetic_eV,electrons]": [[10.9, 29.9, 2, "moved to the ionisation energy"], [11.3, 22.0, 2], [14.9, 25.6, 4], [15.8, 19.0, 2], [25.1, 37.4, 2], [31.6, 350.0, 10], [122.8, 166.8, 6], [178.8, 88.6, 2], [304.9, 435.9, 2]], "BEB_cross_section_Å²": {"12 eV": 0.286, "15 eV": 1.03, "20 eV": 2.74, "30 eV": 4.93, "50 eV": 6.63, "70 eV": 6.93, "100 eV": 6.7, "200 eV": 5.35, "500 eV": 3.28, "1000 eV": 2.06}, "its_peak": {"eV": 71, "Å²": 6.93}, "BEB_rate_coefficient_for_Maxwellian_electrons_m³_per_s": {"kT = 2 eV": {"value": 1.7e-16, "with_the_methods'_highest_and_lowest_ionisation_energies": [1.6e-16, 1.8e-16]}, "kT = 3 eV": {"value": 1.4e-15, "with_the_methods'_highest_and_lowest_ionisation_energies": [1.4e-15, 1.5e-15]}, "kT = 5 eV": {"value": 9.6e-15, "with_the_methods'_highest_and_lowest_ionisation_energies": [9.5e-15, 9.9e-15]}, "kT = 10 eV": {"value": 5e-14, "with_the_methods'_highest_and_lowest_ionisation_energies": [4.9e-14, 5.1e-14]}}, "on_G₀W₀'s_levels": {"G₀W₀_levels_[binding_eV,kinetic_eV,electrons,make-up]": [[10.6, 32.0, 2, "52% C 2p, 22% H 1s"], [11.0, 24.7, 2, "63% H 1s, 31% Ga 4p"], [14.2, 26.4, 4, "57% C 2p, 37% H 1s"], [15.1, 20.9, 2, "45% Ga 4s, 35% H 1s"], [22.2, 48.6, 2, "48% C 2s, 37% H 1s"], [26.2, 349.2, 10, "99% Ga 3d"], [105.0, 165.7, 6, "100% Ga 3p", "DFT's"], [155.9, 87.9, 2, "99% Ga 3s", "DFT's"], [279.0, 435.5, 2, "99% C 1s", "DFT's"]], "BEB_cross_section_Å²": {"12 eV": 0.294, "15 eV": 1.1, "20 eV": 2.9, "30 eV": 5.22, "50 eV": 7.01, "70 eV": 7.34, "100 eV": 7.1, "200 eV": 5.73, "500 eV": 3.55, "1000 eV": 2.25}, "its_peak": {"eV": 72, "Å²": 7.34}, "BEB_rate_coefficient_for_Maxwellian_electrons_m³_per_s": {"kT = 2 eV": 1.7e-16, "kT = 3 eV": 1.5e-15, "kT = 5 eV": 1e-14, "kT = 10 eV": 5.3e-14}, "agreement": "Its first level, at 10.56 eV, is 1% above ωB97M-V's vertical ionisation energy without its spin–orbit shift. Its peak is 6% above that on Hartree–Fock's levels, and its rate at kT = 3 eV is 5% above theirs."}, "in_ωB97M-V": {"dipole_moment_D": 0.67, "mean_polarisability_Å³": 6.68}, "atoms_in_ωB97X-D3(BJ)_Å": "Ga 0.000 0.000 0.000; H -0.818 -0.392 -1.282; H -0.736 0.034 1.387; C 1.902 0.471 -0.144; H 2.405 -0.115 -0.916; H 1.985 1.524 -0.434; H 2.433 0.348 0.802", "run_times": ["ωB97X-D3(BJ) relaxations of a neutral species, with its vibrations, and its single points in four functionals and with spin–orbit coupling, and its ions at that structure, its Hartree–Fock orbitals and its dipole in small fields, in PySCF (7 atoms): 95 s on 4 vCPUs (AMD EPYC).", "ωB97X-D3(BJ) single points of a neutral and its cation, with the neutral's Hartree–Fock orbitals and G0W0 levels, in PySCF (7 atoms): 26 s on 4 vCPUs (AMD EPYC)."]}